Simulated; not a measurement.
{"formula": "NbS", "space_group": "P6_3/mmc", "property": "plasma frequency and Fermi velocity", "method": {"name": "r²SCAN", "program": "The DFT code and BoltzTraP2 26.3.1", "known_error": "In our tests on 28 metals, its plasma frequencies missed the measured ones by 13% in the median and were mostly too high, most of all in the magnets Fe and FeSn, at 1.7 and 2.6 times the measured."}, "notes": ["BoltzTraP2 interpolated the bands from 640 irreducible k-points. The sums over the Fermi surface are at 300 K, without spin–orbit coupling. The plasma frequency is Drude's, unscreened. All electrons are taken to have one mean free path λ, which isn't calculated. Correlations that make electrons heavier are left out."], "structure": {"cell": {"a": 3.299, "c": 6.624}, "sites": [["Nb", "2a", 0, 0, 0], ["S", "2c", "1/3", "2/3", 0.25]], "relaxed_in": "r²SCAN", "starting_structure": "a measured one from the Crystallography Open Database"}, "values": {"plasma_frequency_eV": 6.36, "rms_fermi_velocity_1e5_m_per_s": 5.87, "resistivity_times_mean_free_path_1e-16_ohm_m2": 7.9, "lowest_plasma_frequency_eV": 6.17, "highest_plasma_frequency_eV": 6.45, "resistivity_times_mean_free_path_along_best_axis_1e-16_ohm_m2": 7.62, "resistivity_times_mean_free_path_along_worst_axis_1e-16_ohm_m2": 8.52}, "ground_state": {"method": "r²SCAN", "program": "dft", "energy_above_hull_meV_per_atom": 77, "magnetic_order": "none"}, "notes_on_the_results": {"notes": ["The plasma frequency is 6.45 eV in the ab plane and 6.17 along c, with a root mean square of 6.36.", "The resistivity times λ is 7.62 × 10⁻¹⁶ Ω m² in the ab plane and 8.52 along c, with a harmonic mean of 7.90."]}, "run_times": {"this_property": ["r²SCAN single point with band energies, 5 runs (4 atoms, 864 k-points): from 3 s (bands at 96 k-points) to 6 s (bands at 640 k-points) on 4 vCPUs (AMD EPYC), summing to 20 s.", "BoltzTraP2, band interpolation and Boltzmann transport, 3 runs (4 atoms, 4 bands): from 11 s (264 irreducible k-points) to 12 s (640 irreducible k-points) on 4 vCPUs (Intel Xeon), summing to 35 s.", "Together these used 3.7 vCPU-minutes."]}}